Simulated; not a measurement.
{"formula": "SiC", "space_group": "P6_3mc", "property": "a dopant's or impurity's charge states, levels and formation energy", "of": {"defect": "Cr on Si's site", "site": ["Si", "2b", "1/3", "2/3", 0.2501]}, "series": ["Guests on Si's site in SiC (P6_3mc)", "Cr on Si's site in different crystals"], "results": {"r²SCAN": {"method": {"name": "r²SCAN supercell at one k-point, searched from several starting structures in PBEsol, corrected for its size, and set against HSE06's band edges, with the energies of the states that are stable or nearly so from a larger supercell of 184 atoms", "program": "VASP 6.6.1 for the supercells and the alignment of the band edges, and our DFT code for the host's permittivities, gap in HSE06 and competing phases, with our own scripts for the search, the relaxations and the size correction", "known_error": "As it's run here, against 45 measured levels of 3d metals on a site (19 in Si or Ge), this method was 0.21 eV off on average, or 17% of the gap (101% at worst), and mostly too high, where guessing mid-gap is 24% off. Any that it didn't find in the gap (8) count as at its edge. That missed our pass mark, since it often mistook the change from one guest to another. As it's run here, 30 levels of 3d metals were 0.19 eV from measured ones on average, or 22% of their mean depth, and mostly too high. Any that it didn't find in the gap (1) count as at its edge. The tests of the method as it's run here weren't blind: the calculation, and our rules for which values count, were refined after results on those cases had been seen, though nothing was fitted to them. With earlier builds and no larger supercell, a blind test passed our mark on 28 levels of Ti to Cu, nearly all in tetrahedral semiconductors, whose depths were 0.18 eV from measured ones on average (21% of the mean depth), though both in gaps of over 3.5 eV were 0.8 eV too high. Formation energies were checked only for 8 interstitial 3d metals in Si, and were 0.43 eV (16%) from measured ones on average, and mostly too low.", "formation_energies": "They are VASP's, all lowered by 0.03 eV, which is our DFT code's difference from it on single points at a charge of 0, each with its own elements. That is because VASP's PAW files here are lighter."}, "values": {"host_band_gap_in_HSE06_eV": 3.14, "stable_charges": [2, 1, 0, -1], "transition_levels": [{"charges": "+2/+1", "above_valence_band_eV": 0.1, "below_conduction_band_eV": 3.04}, {"charges": "+1/0", "above_valence_band_eV": 0.49, "below_conduction_band_eV": 2.64}, {"charges": "0/-1", "above_valence_band_eV": 2.67, "below_conduction_band_eV": 0.47}], "formation_energy_with_fermi_level_at_valence_band_top_eV": {"+2": 1.22, "+1": 1.32, "0": 1.81, "-1": 4.49, "-2": 7.74, "-3": 11.6}, "formation_energy_with_fermi_level_in_mid_gap_eV": 1.81, "growth_for_these_energies": {"favours_the_defect": "most", "chemical_potentials_from_elements_at_0_K_eV": {"Cr": -0.01, "Si": -0.59}, "in_equilibrium_with": ["elemental C", "solid Cr₃Si from the Materials Project"]}, "unpaired_electrons": {"+2": 0, "+1": 1, "0": 2, "-1": 3}, "capture_of_a_carrier": {"charge_before": 1, "captures": "electron", "zero_phonon_line_eV": 2.64, "relaxation_energy_eV": 0.31, "mean_phonon_energy_meV": 93, "huang_rhys_factor": 3.3, "classical_barrier_to_nonradiative_capture_eV": 4.42, "emission_peak_if_radiative_eV": 2.34, "emission_width_at_300_K_eV": 0.41}}, "bader_charges": {"method": "Bader's partition of r²SCAN's density in our DFT code, on VASP's structures and spins, in units of e. They are usually much smaller than formal charges.", "by_the_cell's_charge": {"+2": {"guest": 1.5, "atom_that_it_replaces": 2.89, "nearest_neighbours": [{"element": "C", "count": 4, "mean_charge": -2.26, "in_the_perfect_crystal": -2.89}]}, "+1": {"guest": 1.48, "atom_that_it_replaces": 2.89, "nearest_neighbours": [{"element": "C", "count": 4, "mean_charge": -2.4, "in_the_perfect_crystal": -2.89}]}, "0": {"guest": 1.43, "atom_that_it_replaces": 2.89, "nearest_neighbours": [{"element": "C", "count": 4, "mean_charge": -2.53, "in_the_perfect_crystal": -2.89}]}, "−1": {"guest": 1.35, "atom_that_it_replaces": 2.89, "nearest_neighbours": [{"element": "C", "count": 4, "mean_charge": -2.67, "in_the_perfect_crystal": -2.89}]}}}, "second_code": {"method": "Our DFT code repeated the stable states in r²SCAN as single points on VASP's structures and spins, with its own PAW files and its own energies of the elements. It then searched each for a lower electronic state, with the spin free and the atoms held. The structures, the band edges, any change in a larger supercell and any hydrogen-like estimate are taken from the first calculation, so those aren't checked.", "levels_above_valence_band": {"(+2/+1)": {"VASP_eV": 0.1, "dft_eV": 0.09, "difference_as_percent_of_the_gap": -0.1}, "(+1/0)": {"VASP_eV": 0.49, "dft_eV": 0.49, "difference_as_percent_of_the_gap": -0.2}, "(0/−1)": {"VASP_eV": 2.67, "dft_eV": 2.67, "difference_as_percent_of_the_gap": 0.1}}, "formation_energy_from_the_elements_in_mid_gap": {"VASP_eV": 2.42, "dft_eV": 2.39, "difference_as_percent": -1.3}, "search_by_charge": {"+2": "It found no state more than 0.05 eV lower.", "+1": "It found no state more than 0.05 eV lower.", "0": "It found no state more than 0.05 eV lower.", "−1": "It found no state more than 0.05 eV lower."}}, "g0w0": {"method": "Our DFT code ran G₀W₀ from r²SCAN, without spin–orbit coupling, on the host's own cell, with a k-mesh of 6×6×2, and on the defect's closed shells, with the supercell's 96 sites and one k-point. A closed shell's quasiparticle gives the level with the atoms held, and our own code corrects that for the cell's size, taking its charge as a point. VASP's energy of the relaxation that follows is added where an electron leaves, and subtracted where one arrives. A level that takes several electrons at once is the mean of its steps. These levels weren't converged in the cell's size or checked against measurements, and a d or f level can depend strongly on the functional from which G₀W₀ starts.", "host's_gap_eV": 3.47, "levels": {"(+2/+1)": {"r²SCAN's_level_as_percent_of_HSE06's_gap": 3, "G₀W₀'s_level_above_its_valence_band_eV": 0.22, "as_percent_of_its_gap": 6, "steps": [{"from_charge": 2, "to_charge": 1, "G₀W₀'s_level_with_the_atoms_held_eV": 0.48, "r²SCAN's_relaxation_energy_eV": 0.28, "change_in_a_larger_supercell_eV": 0.02}]}}}}, "HSE06": {"method": {"name": "HSE06 supercell at one k-point, with the atoms relaxed from where r²SCAN left them after a search in PBEsol, and corrected for its size, with r²SCAN's changes of energy in a larger supercell of 184 atoms", "program": "Our DFT code, after the semilocal runs in VASP 6.6.1, with our own scripts for the search, the relaxations and the size correction", "known_error": "As it's run here, against 45 measured levels of 3d metals on a site (19 in Si or Ge), this method was 0.18 eV off on average, or 16% of the gap (101% at worst), where guessing mid-gap is 24% off. Any that it didn't find in the gap (7) count as at its edge. That missed our pass mark, since it often mistook the change from one guest to another. As it's run here, 30 levels of 3d metals were 0.18 eV from measured ones on average, or 21% of their mean depth. Any that it didn't find in the gap (5) count as at its edge. The tests of the method as it's run here weren't blind: the calculation, and our rules for which values count, were refined after results on those cases had been seen, though nothing was fitted to them."}, "values": {"host_band_gap_eV": 3.14, "stable_charges": [1, 0, -1, -2], "transition_levels": [{"charges": "+1/0", "above_valence_band_eV": 0.06, "below_conduction_band_eV": 3.08}, {"charges": "0/-1", "above_valence_band_eV": 2.37, "below_conduction_band_eV": 0.77}, {"charges": "-1/-2", "above_valence_band_eV": 3.05, "below_conduction_band_eV": 0.09}], "capture_of_a_carrier": {"charge_before": -1, "captures": "hole", "zero_phonon_line_eV": 2.37, "relaxation_energy_eV": 0.37, "mean_phonon_energy_meV": 90, "huang_rhys_factor": 4.2, "classical_barrier_to_nonradiative_capture_eV": 2.65, "emission_peak_if_radiative_eV": 1.99, "emission_width_at_300_K_eV": 0.45}}}, "DD-RSH-CAM": {"method": {"name": "DD-RSH-CAM supercell at one k-point, with the atoms relaxed from where r²SCAN left them after a search in PBEsol, and corrected for its size, with r²SCAN's changes of energy in a larger supercell of 184 atoms", "program": "Our DFT code, after the semilocal runs in VASP 6.6.1, with our own scripts for the search, the relaxations and the size correction", "known_error": "As it's run here, against 42 measured levels of 3d metals on a site (19 in Si or Ge), this method was 0.23 eV off on average, or 19% of the gap (89% at worst), where guessing mid-gap is 24% off. Any that it didn't find in the gap (7) count as at its edge. That missed our pass mark, since it often mistook the change from one guest to another. It gave no value for 3 more. As it's run here, 27 levels of 3d metals were 0.44 eV from measured ones on average, or 51% of their mean depth. We count that as a miss. Any that it didn't find in the gap (7) count as at its edge. It gave no value for 3 more, which may be the harder ones. The tests of the method as it's run here weren't blind: the calculation, and our rules for which values count, were refined after results on those cases had been seen, though nothing was fitted to them."}, "values": {"host_band_gap_eV": 3.34, "stable_charges": [0, -1, -2], "transition_levels": [{"charges": "0/-1", "above_valence_band_eV": 2.23, "below_conduction_band_eV": 1.11}, {"charges": "-1/-2", "above_valence_band_eV": 3.11, "below_conduction_band_eV": 0.23}]}}}, "formation_energy_from_the_elements_in_mid_gap": {"about": "The guest comes from its element at 0 K, and any atom that it replaces returns to its own, so no compound limits their chemical potentials. The Fermi level is in the middle of HSE06's gap, and each method has its own lowest charge there. The elements have r²SCAN's structures and magnetic orders in each method, but for weak moments and moves worth under 0.05 eV, and any change that r²SCAN found in a larger supercell is added in each. Unless it's noted otherwise, the r²SCAN and rev-vdW-DF2 values are VASP's, shifted by our DFT code's difference from it on single points in r²SCAN. The HSE06 value comes from the same code and supercells as its levels, with no dispersion forces. The rev-vdW-DF2 value comes from single points in VASP on r²SCAN's structures and spins, at each charge within 0.5 eV of the lowest in r²SCAN. HSE06's and rev-vdW-DF2's formation energies haven't been checked against measurements. HSE06's value rests on elemental Cr, and a hybrid is poorly suited to a magnetic metal.", "r²SCAN": {"program": "VASP, shifted towards our DFT code", "charge": 0, "energy_eV": 2.39}, "HSE06": {"program": "our DFT code", "charge": 0, "energy_eV": 2.69, "by_charge_with_fermi_level_at_valence_band_top_eV": {"+1": 2.63, "0": 2.69, "−1": 5.05, "−2": 8.1}}, "rev-vdW-DF2": {"program": "VASP, shifted towards our DFT code", "charge": 0, "energy_eV": 2.57}, "agreement": {"on_the_sign": "they agree", "spread_eV": 0.3, "spread_as_percent_of_the_mean_size": 12}}, "explaining_quantities": {"about": "These are for the first supercell, and the charges that came out stable, except those whose energy is only an estimate. Each functional relaxes from the last one's structure, and stops once it's predicted to gain under 8 meV more (16 in r²SCAN, after its first step), so distances may be a few hundredths of an Å off its own minimum, or still the last one's. One k-point can split bonds that should be equal, by as much as 6% for a soft centre in a narrow gap, and so a splitting of that size doesn't show a real distortion. A guest's move off its site may be false too. Orbitals are Kohn–Sham ones at the supercell's one k-point, which misses the band edges, and count from that functional's own valence-band top with no correction for the cell's charge, so they aren't transition levels. The nearest atoms needn't all be bonded.", "host_band_edges_on_r²SCAN's_structure_with_the_mean_potentials_aligned": {"r²SCAN": {"valence_band_top_eV": 0.0, "conduction_band_bottom_eV": 2.61}, "HSE06": {"valence_band_top_eV": -0.48, "conduction_band_bottom_eV": 2.66}}, "host_static_permittivity_in_r²SCAN_principal_values": [9.8, 9.8, 10.4], "r²SCAN": {"moments_and_shares": "within VASP's atomic spheres", "nearest_atoms_of_the_replaced_atom_Å": {"C": [1.89, 1.89, 1.89, 1.89]}, "by_charge": {"+2": {"no_atom_moved_in_this_functional": true, "nearest_atoms_Å": {"C": [1.85, 1.86, 1.86, 1.86]}, "guest_off_its_site_Å": 0.0, "largest_move_of_a_host_atom_Å": 0.05, "the_cell's_moment_μB": 0, "highest_filled_orbital": {"eV": -0.31, "percent_on_the_guest": 4}, "lowest_empty_orbital": {"eV": 0.45, "percent_on_the_guest": 75}}, "+1": {"nearest_atoms_Å": {"C": [1.9, 1.9, 1.9, 1.9]}, "guest_off_its_site_Å": 0.01, "largest_move_of_a_host_atom_Å": 0.03, "the_cell's_moment_μB": 1, "moment_on_the_guest_μB": 1.13, "highest_filled_orbital": {"eV": -0.1, "percent_on_the_guest": 62}, "lowest_empty_orbital": {"eV": 0.36, "percent_on_the_guest": 72}}, "0": {"no_atom_moved_in_this_functional": true, "nearest_atoms_Å": {"C": [1.93, 1.93, 1.93, 1.94]}, "guest_off_its_site_Å": 0.01, "largest_move_of_a_host_atom_Å": 0.05, "the_cell's_moment_μB": 2, "moment_on_the_guest_μB": 1.89, "highest_filled_orbital": {"eV": 0.17, "percent_on_the_guest": 68}, "lowest_empty_orbital": {"eV": 2.22, "percent_on_the_guest": 61}}, "-1": {"nearest_atoms_Å": {"C": [1.99, 1.99, 1.99, 2.01]}, "guest_off_its_site_Å": 0.02, "largest_move_of_a_host_atom_Å": 0.13, "the_cell's_moment_μB": 3, "moment_on_the_guest_μB": 2.38, "highest_filled_orbital": {"eV": 1.94, "percent_on_the_guest": 62}, "lowest_empty_orbital": {"eV": 2.38, "percent_on_the_guest": 64}}}}, "HSE06": {"moments_and_shares": "Hirshfeld's and Voronoi's, in our DFT code", "nearest_atoms_of_the_replaced_atom_Å": {"C": [1.89, 1.89, 1.89, 1.89]}, "by_charge": {"+1": {"nearest_atoms_Å": {"C": [1.89, 1.89, 1.89, 1.89]}, "guest_off_its_site_Å": 0.01, "largest_move_of_a_host_atom_Å": 0.03, "the_cell's_moment_μB": 1, "moment_on_the_guest_μB": 1.15, "highest_filled_orbital": {"eV": -0.27, "percent_on_the_guest": 1}, "lowest_empty_orbital": {"eV": 1.33, "percent_on_the_guest": 63}}, "0": {"nearest_atoms_Å": {"C": [1.94, 1.94, 1.94, 1.95]}, "guest_off_its_site_Å": 0.01, "largest_move_of_a_host_atom_Å": 0.06, "the_cell's_moment_μB": 2, "moment_on_the_guest_μB": 2.05, "highest_filled_orbital": {"eV": -0.18, "percent_on_the_guest": 5}, "lowest_empty_orbital": {"eV": 2.8, "percent_on_the_guest": 35}}, "-1": {"nearest_atoms_Å": {"C": [1.99, 1.99, 1.99, 2.03]}, "guest_off_its_site_Å": 0.02, "largest_move_of_a_host_atom_Å": 0.14, "the_cell's_moment_μB": 3, "moment_on_the_guest_μB": 2.65, "highest_filled_orbital": {"eV": 1.62, "percent_on_the_guest": 36}, "lowest_empty_orbital": {"eV": 3.05, "percent_on_the_guest": 37}}, "-2": {"nearest_atoms_Å": {"C": [2.03, 2.03, 2.06, 2.09]}, "guest_off_its_site_Å": 0.03, "largest_move_of_a_host_atom_Å": 0.18, "the_cell's_moment_μB": 4, "moment_on_the_guest_μB": 3.17, "highest_filled_orbital": {"eV": 2.03, "percent_on_the_guest": 40}, "lowest_empty_orbital": {"eV": 3.45, "percent_on_the_guest": 33}}}}, "DD-RSH-CAM": {"moments_and_shares": "Hirshfeld's and Voronoi's, in our DFT code", "nearest_atoms_of_the_replaced_atom_Å": {"C": [1.89, 1.89, 1.89, 1.89]}, "by_charge": {"0": {"nearest_atoms_Å": {"C": [1.94, 1.94, 1.94, 1.96]}, "guest_off_its_site_Å": 0.01, "largest_move_of_a_host_atom_Å": 0.06, "the_cell's_moment_μB": 2, "moment_on_the_guest_μB": 2.25, "highest_filled_orbital": {"eV": -0.2, "percent_on_the_guest": 1}, "lowest_empty_orbital": {"eV": 3.03, "percent_on_the_guest": 34}}, "-1": {"nearest_atoms_Å": {"C": [2.01, 2.01, 2.01, 2.04]}, "guest_off_its_site_Å": 0.04, "largest_move_of_a_host_atom_Å": 0.18, "the_cell's_moment_μB": 3, "moment_on_the_guest_μB": 2.79, "highest_filled_orbital": {"eV": 1.18, "percent_on_the_guest": 26}, "lowest_empty_orbital": {"eV": 3.39, "percent_on_the_guest": 33}}, "-2": {"nearest_atoms_Å": {"C": [2.04, 2.04, 2.07, 2.1]}, "guest_off_its_site_Å": 0.03, "largest_move_of_a_host_atom_Å": 0.19, "the_cell's_moment_μB": 4, "moment_on_the_guest_μB": 3.33, "highest_filled_orbital": {"eV": 1.78, "percent_on_the_guest": 36}, "lowest_empty_orbital": {"eV": 3.78, "percent_on_the_guest": 0}}}}}, "structure": {"host": {"relaxed_in": "r²SCAN", "relaxed_by": "our DFT code", "cell": {"a": 3.078, "c": 10.077}, "sites": [["Si", "2a", 0, 0, 0], ["Si", "2b", "1/3", "2/3", 0.2501], ["C", "2a", 0, 0, 0.1874], ["C", "2b", "1/3", "2/3", 0.4381]], "starting_structure": "a calculated one from the Alexandria database"}, "defect_in_r²SCAN": {"supercell_vectors_Å": [[0.0, 0.0, 10.077], [9.233, 5.331, 0.0], [0.0, 10.662, 0.0]], "the_16_nearest_atoms_from_the_guest_by_charge_Å": {"+2": [["C", 0.0, 0.0, 1.85], ["C", 1.52, 0.88, -0.63], ["C", 0.01, -1.75, -0.62], ["C", -1.52, 0.88, -0.62], ["Si", -1.57, -2.67, 0.02], ["Si", -3.1, -0.02, 0.02], ["Si", 1.53, 2.7, 0.01], ["Si", 3.1, -0.03, 0.01], ["Si", 1.58, -2.67, 0.01], ["Si", -1.53, 2.7, 0.01], ["Si", 0.0, -1.82, 2.51], ["Si", -1.58, 0.91, 2.51], ["Si", 1.58, 0.91, 2.51], ["Si", -1.52, 0.89, -2.56], ["Si", 0.01, -1.76, -2.56], ["Si", 1.53, 0.88, -2.56]], "+1": [["C", 0.0, 0.0, 1.9], ["C", 1.54, 0.91, -0.65], ["C", 0.01, -1.8, -0.62], ["C", -1.54, 0.92, -0.64], ["Si", -3.09, -0.01, 0.01], ["Si", 3.09, -0.01, 0.01], ["Si", 0.0, -1.76, -2.54], ["Si", -1.56, 0.9, 2.52], ["Si", -1.56, -2.67, 0.01], ["Si", 1.57, 0.9, 2.52], ["Si", 1.57, -2.67, 0.01], ["Si", 0.0, -1.81, 2.52], ["Si", 1.54, 2.7, 0.02], ["Si", -1.53, 2.7, 0.02], ["Si", -1.53, 0.89, -2.55], ["Si", 1.54, 0.89, -2.55]], "0": [["C", 1.58, 0.91, -0.64], ["C", 0.0, -1.82, -0.64], ["C", -1.58, 0.92, -0.64], ["C", 0.0, 0.0, 1.94], ["Si", -3.09, 0.0, 0.01], ["Si", -1.54, -2.67, 0.01], ["Si", -1.54, 0.89, -2.53], ["Si", 0.0, -1.78, -2.53], ["Si", 1.54, 2.68, 0.01], ["Si", 0.01, -1.78, 2.52], ["Si", -1.54, 0.89, 2.52], ["Si", 1.55, -2.67, 0.01], ["Si", 3.09, 0.0, 0.01], ["Si", -1.54, 2.68, 0.01], ["Si", 1.54, 0.89, -2.53], ["Si", 1.55, 0.89, 2.52]], "-1": [["C", 0.0, -1.86, -0.69], ["C", -1.61, 0.93, -0.69], ["C", 1.63, 0.94, -0.65], ["C", 0.04, 0.03, 2.01], ["Si", 0.03, -1.75, 2.52], ["Si", -1.52, -2.67, -0.02], ["Si", -1.51, 0.9, 2.52], ["Si", -3.07, 0.02, -0.02], ["Si", 1.54, -2.66, -0.01], ["Si", -1.53, 2.67, -0.01], ["Si", 1.55, 0.9, -2.51], ["Si", -1.53, 0.89, -2.53], ["Si", 0.01, -1.77, -2.53], ["Si", 1.57, 2.67, 0.0], ["Si", 3.09, 0.02, 0.0], ["Si", 1.56, 0.9, 2.54]]}}}, "notes": {"on all the methods": ["Charges from +2 to −4 were calculated, in a supercell of 96 atoms whose images lie 10.1 Å apart. There, at one mean-value k-point, away from Γ, VASP relaxed 96 defect structures with PBEsol, and then, with r²SCAN, the best at each charge that the defect held. A relaxation stops, often at its first step in the second functional, once it is predicted to gain under 4 meV more in the first or 8 meV in the second (16 after its first step), and that gain is counted. One that runs out of steps may have up to 50 meV left. The size correction (after Kumagai and Oba) uses a static permittivity of 9.8 to 10.4 by axis. Of the structures in PBEsol, 20 began from random distortions on the reported site, at charges of +2, +1, 0, −1 and −2. Where PBEsol left other forms near the best there, the lowest few were relaxed in r²SCAN too. That stage found no clearly lower state that is counted. Each of two sites of Si had its own search through the charges. The numbers here are for the site Si2, on which the defect costs least in r²SCAN, to within 0.05 eV, at a charge of 0.", "The levels on the other site are only for information, and are from r²SCAN's energies in the first supercell, counted from HSE06's valence-band top. On Si1 it costs 0.03 eV less in mid-gap, and has (+2/+1) at 0.03 eV; (+1/0) at 0.47 eV; (0/−1) at 2.65 eV.", "Only the nearest neighbours are listed, so longer bonds may be left out.", "An element's sites are numbered in the order in which the structure lists them.", "Every value leaves out spin–orbit coupling, which in r²SCAN hardly changes the host's gap.", "The host was relaxed with its symmetry kept. On a coarser k-mesh that both codes took, VASP's gap with the supercell's PAW files differs from our DFT code's in HSE06 by +0.004 eV (+0.1%), and in DD-RSH-CAM by +0.027 eV (+0.8%).", "DD-RSH-CAM's share of exact exchange comes from the electronic permittivity in r²SCAN, and wasn't made self-consistent. Fitted to the screening in the random-phase approximation on r²SCAN's bands, its inverse range is 1.45 Å⁻¹.", "The search can still miss a lower structure. In 91 settled defects of a random sample, twelve further random starting structures at each charge that they held lowered the least energy at some Fermi level by over 0.1 eV in 11, in r²SCAN's first supercell. The median of those falls was 0.4 eV (17% of the gap), and the largest 1.9 eV. Counting unstable charges too, 27 of 424 states fell by over 0.1 eV. This record's values include no such further random structures.", "To scale any error here, 0.1 eV is 3.2% of this crystal's gap in HSE06. The tests and other runs of ours that the methods' notes cite mostly used earlier builds of the programs."], "on r²SCAN": ["Aligned by the mean electrostatic potential, HSE06's valence-band top lies 0.48 eV below r²SCAN's, and its conduction-band bottom 0.05 eV above r²SCAN's, whose gap is 2.61 eV with the supercell's settings. Unless it is said below, a deep level stays put while those edges move, so its depth changes by that edge's shift.", "With r²SCAN, VASP also relaxed the states that are stable or nearly so in a larger supercell, of 184 atoms whose images lie 13.0 Å apart, and corrected them likewise. That changed their energies by −0.04 eV at +2, −0.02 eV at +1, −0.03 eV at 0, −0.04 eV at −1 and −0.03 eV at −2. The results include those changes, while the structures and the relaxation that follows a capture are the first cell's. Any other charge takes the change of the nearest one that was repeated. Counting from the valence-band top, the first cell alone gave (+2/+1) at 0.08 eV; (+1/0) at 0.50 eV; (0/−1) at 2.69 eV.", "At a charge of +1, with one unpaired electron and 79% of the atoms' spin on one Cr, it has 4 C at 1.90 Å, where Si had 4 C at 1.89 Å. At a charge of 0, with two unpaired electrons and 87% of the atoms' spin on one Cr, it has 4 C at 1.94 Å, where Si had 4 C at 1.89 Å. At a charge of −1, with three unpaired electrons and 88% of the atoms' spin on one Cr, it has 4 C at 1.99 to 2.01 Å, where Si had 4 C at 1.89 Å.", "At a charge of +1 the defect can capture an electron from the conduction-band bottom, which frees 2.64 eV. The atoms then move, by 0.5 amu^½ Å in mass-weighted distance, and give 0.31 eV to phonons, so the emission peaks at 2.34 eV. Of that relaxation, 0.10 eV is the correction for the cell's size, mostly for the ions' polarisation beyond it. The motion and its forces are only those within the cell. By the forces that set off that motion, the phonons' mean energy is 93 meV, and so the Huang–Rhys factor is 3.3. That makes the band 0.40 eV wide at half its height in the cold, and 0.41 eV at 300 K. The two states' parabolas cross 4.4 eV up, which is the classical barrier to capture without light. Any error in HSE06's gap passes into these energies. Stiff modes rule the phonons' mean energy, so the Huang–Rhys factor is a lower bound. This isn't the light of a transition within Cr's own d or f shells, which wasn't calculated. In our tests of an earlier version of this method in GaN, emission peaks were 0.15 to 0.9 eV too low, or 4 to 26% of its gap.", "Where Cr has a partly filled d or f shell, its levels are less sure, since r²SCAN misplaces such a shell. That near the valence-band top, and at so high a charge, (+2/+1) may not lie in the gap at all, given the error of the correction for the cell's size.", "No formation energy is given at a charge of −4, where the spin that lay lowest in PBEsol had some of its charge in a band, so that the one that was kept may be an excited state.", "The size correction reaches 1.7 eV in the first supercell, so the energy at a charge of −3 is less sure. The level (+2/+1) lies inside r²SCAN's own valence band, and would leave the gap if it moved with that edge to HSE06's. HSE06 often makes so wide a gap too narrow, by a few tenths of an eV or, in the widest, by over 2 eV, so levels may lie further from one edge or both than is given, and one just inside the true gap may be missed. The edges' error also passes into the formation energies of charged states, and of those with a shallow or localised carrier.", "The chemical potentials rest on energies at 0 K in r²SCAN, by our DFT code, of the elements, the host and any competing phases, each relaxed within its symmetry and searched for lower magnetic states in small cells. Those phases were picked from lists of known and predicted crystals by earlier calculations and learned potentials' estimates, so one may have been missed. Unmeasured cells that seem to be only the host with a little of the guest weren't counted."], "on HSE06": ["Our DFT code then relaxed the perfect cell and eight of the defect's structures in HSE06, on the same lattice. The perfect cell's atoms hardly moved. The valence-band top and the gap of 3.14 eV are HSE06's by our DFT code for the crystal's own cell, whose atoms were relaxed likewise, but on a k-mesh and with its symmetry kept. That hardly changed the gap.", "At each structure's end our DFT code searched for a lower electronic state, with the net spin free. The atoms were held in that search, so it can miss a state that is lower only once they have moved. For the states that count it found none more than 0.03 eV lower.", "With r²SCAN, VASP also relaxed the states that are stable or nearly so in a larger supercell, of 184 atoms whose images lie 13.0 Å apart, and corrected them likewise. That changed their energies by −0.04 eV at +2, −0.02 eV at +1, −0.03 eV at 0, −0.04 eV at −1 and −0.03 eV at −2. HSE06 wasn't run in that cell, and its energies at those charges are given the same changes. Any other charge takes the change of the nearest one that was repeated.", "As the Fermi level rises through the gap, the defect's charge goes from +1 to 0, then −1, then −2. (+1/0) lies 0.06 eV above the valence-band top and 3.08 eV below the conduction-band bottom. (0/−1) lies 2.37 eV above the valence-band top and 0.77 eV below the conduction-band bottom. (−1/−2) lies 3.05 eV above the valence-band top and 0.09 eV below the conduction-band bottom.", "Counting from the valence-band top, the study from r²SCAN's energies, in the same gap, has (+2/+1) at 0.09 eV; (+1/0) at 0.49 eV; (0/−1) at 2.67 eV.", "At a charge of +1, with one unpaired electron and 84% of the atoms' spin on one Cr, it has 4 C at 1.89 Å, where Si had 4 C at 1.89 Å. At a charge of 0, with two unpaired electrons and 90% of the atoms' spin on one Cr, it has 4 C at 1.94 Å, where Si had 4 C at 1.89 Å. At a charge of −1, with three unpaired electrons and 87% of the atoms' spin on one Cr, it has 4 C at 1.99 to 2.03 Å, where Si had 4 C at 1.89 Å. At a charge of −2, with four unpaired electrons and 79% of the atoms' spin on one Cr, it has 4 C at 2.03 to 2.09 Å, where Si had 4 C at 1.89 Å.", "In HSE06 some of the charge is in a band at a charge of −4, so that state is left out.", "The defect's own relaxation in HSE06 gained 0.02 eV at +2, 0.01 eV at +1, 0.00 eV at 0, 0.01 eV at −1, 0.01 eV at −2 and 0.02 eV at −3.", "At a charge of −1 the defect can capture a hole from the valence-band top, which frees 2.37 eV. The atoms then move, by 0.7 amu^½ Å in mass-weighted distance, and give 0.37 eV to phonons, so the emission peaks at 1.99 eV. Of that relaxation, 0.10 eV is the correction for the cell's size, mostly for the ions' polarisation beyond it. The motion and its forces are only those within the cell. By the forces that set off that motion, the phonons' mean energy is 90 meV, and so the Huang–Rhys factor is 4.2. That makes the band 0.43 eV wide at half its height in the cold, and 0.45 eV at 300 K. The two states' parabolas cross 2.6 eV up, which is the classical barrier to capture without light. Any error in HSE06's gap passes into these energies. Stiff modes rule the phonons' mean energy, so the Huang–Rhys factor is a lower bound. This isn't the light of a transition within Cr's own d or f shells, which wasn't calculated. This hybrid's light, as it's calculated here, wasn't checked against measurement.", "Where Cr has a partly filled d or f shell, its levels are less sure, since its starting structures and spins come from semilocal functionals, and a hybrid too can misplace such a shell. That near the conduction-band bottom, and at so high a charge, (−1/−2) may not lie in the gap at all, given the error of the correction for the cell's size.", "The level (+1/0) lies so near the valence-band top that the charge +1 may not be stable. HSE06 often makes so wide a gap too narrow, by a few tenths of an eV or, in the widest, by over 2 eV, so levels may lie further from one edge or both than is given, and one just inside the true gap may be missed."], "on DD-RSH-CAM": ["Our DFT code then relaxed the perfect cell and eight of the defect's structures in DD-RSH-CAM, on the same lattice. The perfect cell's atoms hardly moved. The valence-band top and the gap of 3.34 eV are DD-RSH-CAM's by our DFT code for the crystal's own cell, whose atoms were relaxed likewise, but on a k-mesh and with its symmetry kept. That hardly changed the gap. DD-RSH-CAM's share of exact exchange falls from 100% at short range to 15% at long range, which is the inverse of the crystal's electronic permittivity, and is half way between at 0.3 Å.", "At each structure's end our DFT code searched for a lower electronic state, with the net spin free. The atoms were held in that search, so it can miss a state that is lower only once they have moved. For the states that count it found none more than 0.03 eV lower.", "With r²SCAN, VASP also relaxed the states that are stable or nearly so in a larger supercell, of 184 atoms whose images lie 13.0 Å apart, and corrected them likewise. That changed their energies by −0.04 eV at +2, −0.02 eV at +1, −0.03 eV at 0, −0.04 eV at −1 and −0.03 eV at −2. DD-RSH-CAM wasn't run in that cell, and its energies at those charges are given the same changes. Any other charge takes the change of the nearest one that was repeated.", "No positive state was found to be stable in the gap (though the crossing (+1/0) lies only 0.25 eV inside the valence band).", "Counting from the valence-band top, the study from r²SCAN's energies, in HSE06's gap of 3.1 eV, has (+2/+1) at 0.09 eV; (+1/0) at 0.49 eV; (0/−1) at 2.67 eV. That puts (+2/+1) 3.04 eV, (+1/0) 2.64 eV and (0/−1) 0.47 eV below HSE06's conduction-band bottom.", "At a charge of 0, with two unpaired electrons and 87% of the atoms' spin on one Cr, it has 4 C at 1.95 Å, where Si had 4 C at 1.89 Å. At a charge of −1, with three unpaired electrons and 89% of the atoms' spin on one Cr, it has 4 C at 2.01 to 2.04 Å, where Si had 4 C at 1.89 Å. At a charge of −2, with four unpaired electrons and 83% of the atoms' spin on one Cr, it has 4 C at 2.04 to 2.10 Å, where Si had 4 C at 1.89 Å.", "In DD-RSH-CAM some of the charge is in a band at a charge of −4, so that state is left out.", "The defect's own relaxation in DD-RSH-CAM gained 0.03 eV at +2, 0.00 eV at +1, 0.01 eV at 0, 0.03 eV at −1, 0.05 eV at −2 and 0.03 eV at −3.", "The atoms then move, by 0.8 amu^½ Å in mass-weighted distance, and give 0.43 eV to phonons, so the emission peaks at 1.80 eV. Of that relaxation, 0.10 eV is the correction for the cell's size, mostly for the ions' polarisation beyond it. The motion and its forces are only those within the cell. By the forces that set off that motion, the phonons' mean energy is 85 meV, and so the Huang–Rhys factor is 5.1. That makes the band 0.45 eV wide at half its height in the cold, and 0.47 eV at 300 K. The two states' parabolas cross 1.9 eV up, which is the classical barrier to capture without light. Any error in DD-RSH-CAM's gap passes into these energies. Stiff modes rule the phonons' mean energy, so the Huang–Rhys factor is a lower bound. This isn't the light of a transition within Cr's own d or f shells, which wasn't calculated. This hybrid's light, as it's calculated here, wasn't checked against measurement.", "Where Cr has a partly filled d or f shell, its levels are less sure, since its starting structures and spins come from semilocal functionals, and a hybrid too can misplace such a shell. That near the conduction-band bottom, and at so high a charge, (−1/−2) may not lie in the gap at all, given the error of the correction for the cell's size."]}, "run_times": ["HSE06 single point, with a search for lower states, in our DFT code (96 atoms): 147 s on 8 vCPUs (AMD EPYC).", "HSE06 relaxation, with a search for lower states, in our DFT code, 6 runs (96 atoms): 65 to 505 s each on 8 vCPUs (AMD EPYC).", "HSE06 band edges of the host in our DFT code, 2 runs (8 atoms): 6 to 9 s each on 16 vCPUs (AMD EPYC).", "HSE06 relaxation of the host's own cell in our DFT code (8 atoms): 11 s on 8 vCPUs (AMD EPYC).", "HSE06 relaxation, with a search for lower states, in our DFT code, 3 runs (96 atoms): 21 to 30 s each on one H200.", "DD-RSH-CAM single point, with a search for lower states, in our DFT code (96 atoms): 237 s on 8 vCPUs (AMD EPYC).", "DD-RSH-CAM relaxation, with a search for lower states, in our DFT code, 7 runs (96 atoms): 75 to 1,095 s each on 8 vCPUs (AMD EPYC).", "DD-RSH-CAM band edges of the host in our DFT code, 2 runs (8 atoms): 7 to 9 s each on 16 vCPUs (AMD EPYC).", "DD-RSH-CAM relaxation of the host's own cell in our DFT code (8 atoms): 19 s on 8 vCPUs (AMD EPYC).", "DD-RSH-CAM relaxation, with a search for lower states, in our DFT code, 2 runs (96 atoms): 47 to 52 s each on one H200.", "HSE06 single point, with a search for lower states, in our DFT code (96 atoms): 15 s on one H200.", "DD-RSH-CAM single point, with a search for lower states, in our DFT code (96 atoms): 23 s on one H100.", "HSE06 single point of a reference in our DFT code, 2 runs (2 atoms): 7 to 29 s each on 8 vCPUs (AMD EPYC).", "r²SCAN single point, with a search for lower states, in our DFT code, 5 runs (96 atoms): 35 to 99 s each on 8 vCPUs (AMD EPYC, Intel Xeon).", "r²SCAN single point of a reference in our DFT code, 2 runs (2 atoms): 2 to 8 s each on 8 vCPUs (AMD EPYC).", "G₀W₀ of the host in our DFT code (8 atoms): 8 s on 16 vCPUs (AMD EPYC).", "G₀W₀ of a doped supercell in our DFT code (96 atoms): 42 s on 16 vCPUs (AMD EPYC)."]}